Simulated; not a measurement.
{"formula": "BaHf(AsO4)2", "space_group": "C2/m", "property": "elastic stiffness", "method": {"name": "r²SCAN, from the stresses under strains of about 1% with the atoms relaxed, at 0 K", "program": "dft", "known_error": "In our tests of r²SCAN on semiconductors and insulators without moments, the bulk modulus was typically 6% from the measured one (167 crystals), and the shear modulus 4%, mostly too high (57)."}, "notes": ["The constants are the independent ones, in Voigt's notation, with x along a and y in the plane of a and b.", "The first three moduli are a polycrystal's, as Hill's means of Reuss's and Voigt's bounds, and they give the sound speeds and the Debye temperature. The hydrostatic bulk modulus is a single crystal's, in the limit of zero pressure. The minimum conductivity is Cahill's estimate of what vibrations alone would carry in the same solid fully disordered, at high temperature, and isn't the crystal's.", "An elastically stable crystal can still have unstable vibrations.", "The values leave out spin–orbit coupling.", "The remaining notes are on the crystal's structure and ground state.", "The gap in r²SCAN is typically 20 to 30% too narrow, by our tests."], "caution": "Some of these results are doubtful; see the notes after them.", "values": {"bulk_modulus_GPa": 53.3, "shear_modulus_GPa": 34.1, "young_modulus_GPa": 84.4, "poisson_ratio": 0.24, "elastically_stable": true, "elastic_constants_GPa": {"C11": 65.6, "C12": 41.0, "C13": 22.1, "C22": 172, "C23": 49.9, "C33": 102, "C44": 42.9, "C55": 31.7, "C66": 34.0, "C15": -14.8, "C25": -18.0, "C35": -12.4, "C46": -13.6}, "density_g_per_cm3": 5.17, "hydrostatic_bulk_modulus_GPa": 43.6, "bulk_modulus_bounds_GPa": [43.6, 62.9], "shear_modulus_bounds_GPa": [31.4, 36.8], "universal_anisotropy_index": 1.3, "bulk_over_shear_modulus": 1.56, "young_moduli_along_x_y_z_GPa": [51.4, 131, 85.1], "linear_compressibilities_along_x_y_z_per_TPa": [14.3, 1.39, 7.26], "longitudinal_sound_speed_km_per_s": 4.37, "transverse_sound_speed_km_per_s": 2.57, "mean_sound_speed_km_per_s": 2.85, "debye_temperature_K": 337, "minimum_lattice_thermal_conductivity_W_per_m_K": 0.84}, "structure": {"cell": {"a": 8.609, "b": 5.567, "c": 7.973, "beta": 93.61}, "sites": [["Ba", "2a", 0, 0, 0], ["Hf", "2c", 0, 0, 0.5], ["As", "4i", 0.3688, 0, 0.7162], ["O", "4i", 0.2328, 0, 0.5562], ["O", "4i", 0.3074, 0, 0.9091], ["O", "8j", 0.0194, 0.252, 0.3083]], "relaxed_in": "r²SCAN", "starting_structure": "a calculated one, made by putting other elements into a structure from the Materials Project or the Crystallography Open Database and relaxing it with the learned potential PET-OMat"}, "ground_state": {"method": "r²SCAN", "program": "dft", "energy_above_hull_meV_per_atom": 0, "magnetic_order": "none"}, "notes_on_the_results": {"notes": ["The crystal is so anisotropic that its polycrystal's bulk modulus, and what follows from that, is only a rough guide."]}, "run_times": {"this_property": ["r²SCAN relaxation in a fixed cell for the elastic constants, 9 runs (12 atoms, 96 k-points): from 9 s (2 steps) to 22 s (5 steps) on 16 vCPUs (AMD EPYC), summing to 2.4 min."]}}